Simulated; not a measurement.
{"formula": "ScAuZn2", "space_group": "F-43m", "property": "orbital make-up of the electronic states", "method": {"name": "r²SCAN, with Löwdin's projections of the states", "program": "our DFT code", "known_error": "In our tests on 61 crystals, our DFT code and VASP agreed within 0.05 eV on a centre and 1 point on a share nine times in ten, but another choice of orbitals often changes a share by 10 to 60% of itself, and typically moves a centre by 0.1 eV, or by 0.3 for an early metal's d and 0.7 for a metal's p."}, "notes": ["Our DFT code projects the states on free atoms' orbitals, made orthogonal by Löwdin's method, and our own script averages over energy, so counts and shares are approximate.", "A shell's centre is the mean energy of the middle 80% of its filled states, over all its element's atoms, and its marks are the means around their 10% and 90% points. Its count includes its share of the bonds, so a formally empty shell has one too.", "In our tests against measurement (in arXiv:1505.05245 and arXiv:2007.11150), r²SCAN put the d states of Zn and Cd 1.6 to 3.2 eV too high.", "Energies are from the Fermi level, and states are counted down to −12 eV, or −17 for Sc 3d and Zn 3d. A shell may have gaps between its marks, so its centre is a mean and needn't be a level. Weight in a distant band can pull a mark far out, and the centre too.", "Densities of states are of both spins, and are converged to about 5%, except beside narrow peaks and in dips. Those at the Fermi level are averaged over about 0.1 eV, so beside a steep edge they take in its tail.", "The rest of the states lies in shells that aren't named, such as most elements' outer s, or in no orbital, as between the atoms. Most metals' empty p shells aren't projected on, so their neighbours' counts and shares take in part of that weight.", "The d shell of Sc is wide enough to take in part of the neighbours' states, so its weight in the filled states and at the Fermi level can be too high.", "These states are calculated without spin–orbit coupling, which would split Au 5d."], "values": {"filled_shells": {"Sc 3d": {"electrons_per_atom": 2.4, "centre_eV": -2.12, "lower_mark_eV": -6.2, "upper_mark_eV": -0.2}, "Au 5d": {"electrons_per_atom": 9.6, "centre_eV": -5.16, "lower_mark_eV": -6.4, "upper_mark_eV": -4.2}, "Zn 3d": {"electrons_per_atom": 10.0, "centre_eV": -7.52, "lower_mark_eV": -7.9, "upper_mark_eV": -7.0}}, "states_at_the_fermi_level_per_eV_per_atom": 0.39, "mean_states_per_eV_per_atom_in_ranges_from_the_fermi_level": {"−1.5 to 0 eV": 0.44, "−0.3 to 0 eV": 0.49, "0 to 0.3 eV": 0.31, "0 to 1.5 eV": 0.29}, "shares_at_the_fermi_level_percent": {"Sc 3d": 60, "Au 5d": 4, "Zn 3d": 1, "the rest": 35}, "states_at_the_fermi_level_per_eV_per_atom_of_its_element": {"Sc 3d": 0.94, "Au 5d": 0.068, "Zn 3d": 0.009}}, "structure": {"cell": {"a": 6.42}, "sites": [["Sc", "4a", 0, 0, 0], ["Au", "4c", 0.25, 0.25, 0.25], ["Zn", "4b", 0.5, 0.5, 0.5], ["Zn", "4d", 0.75, 0.75, 0.75]], "relaxed_in": "r²SCAN", "starting_structure": "a calculated one from the Open Quantum Materials Database"}, "ground_state": {"method": "r²SCAN", "program": "our DFT code", "energy_above_hull_meV_per_atom": 34, "magnetic_order": "none"}, "notes_on_the_results": {"notes": ["Within 1.5 eV of the Fermi level the density of states, per eV and atom and averaged over about 0.1 eV, is highest (0.51) at −0.20 eV. Within 1.5 eV of the Fermi level it is lowest (0.19) at +0.50 eV."]}, "run_times": {"this_property": ["Our DFT code, r²SCAN single point with density of states (4 atoms, 10×10×10 k-mesh, 18×18×18 k-mesh for the density of states): 19 s on 4 vCPUs (AMD EPYC)."]}}